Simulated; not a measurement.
{"step": "Ni(tmeda)Cl2* → NiCl2* + tmeda*", "abbreviations": {"tmeda": "tetramethylethylenediamine, C6H16N2"}, "face": "δ-Ni₂Si(100)", "about": "Part of a network of reactions for the thermal atomic layer deposition of Ni2Si on itself. The slab was cut from the crystal at rev-vdW-DF2's lattice (a = 5.016, b = 3.715, c = 7.040 Å), and is 6.9 Å thick, with its lowest 44% of atoms held and Ni outermost. In rev-vdW-DF2 it had the lowest surface energy, by only 1 to 3%, of 57 endings of 9 low-index faces that aren't polar, each in its smallest cell, at chemical potentials midway between those of the film's equilibria with its two neighbouring solids. In rev-vdW-DF2's tests of this slab with Cl, CO and an adatom, a finer k-mesh than the energies' moved an energy of adsorption by up to 0.007 eV (0.5%), a wider cell (where the site was the same) by 0.009 eV (0.7%), and more held layers by 0.07 eV (5.0%), where the percentages are of those energies' mean size. The film is taken to be this form of the crystal, though it may grow in another, or be amorphous.", "method": "Plane-wave PAW DFT in our DFT code. rev-vdW-DF2 made the structures and vibrations, from starts that learned potentials proposed, and r²SCAN+rVV10, optB88-vdW and RPBE are single points on those structures. optB88-vdW is close kin to rev-vdW-DF2, so their agreement shows little, and RPBE has no dispersion, so it binds large fragments too weakly. A star marks what is adsorbed. Each fragment is alone in its cell on a clean face, where a film that grows is crowded and rough. Energies are electronic, with no zero-point energy unless they say so. The slab is Ni72Si36, with its lowest 48 atoms held, in a cell of 1.57 nm² by 25 Å, with a dipole correction. Its k-mesh is 2×2 shifted for structures and 2×2 shifted for energies, which are extrapolated from a Gaussian smearing of 0.2 eV. Each energy had a search for lower electronic states. rev-vdW-DF2's also tested for a magnet, and the other methods have spin only where it found one. Wavenumbers are with the slab held still, so by the reduced mass the stretch of a bond to one of its atoms is too low, by up to about half where that atom is much the lighter. Reactants and products are each at their lowest found, and apart, from runs that aren't among those timed here. For a metal complex that any cycle doses, a whole silane, H2, O2, O3 and N2O, that is only among the forms in which it lands from the gas. Free molecules and solids were relaxed in rev-vdW-DF2 too, in cells and meshes of their own, and each method has one cutoff for them and the slab. Atoms count as bonded within 1.22 times the sum of their covalent radii plus 0.1 Å, and hollows of different stacking aren't told apart.", "search": "The learned potential PET-MAD began 64 scans, and refined the lowest. Another learned potential climbed from 32 copies of the lowest tops. DFT tried 3 of the lowest paths, and a lower one may exist. Moves between sites and conformers are taken to be faster than the step. One calculator jumped between all these structures, which is the likely cause of any warning on its trajectory's energy.", "known_errors": ["Against 15 barriers of small molecules on Ru, Rh, Ir and NiAl, derived from measurements (three are those of functionals that match molecular beams, one of them RPBE), the mean absolute error was 0.41 eV (46% of the mean size) in rev-vdW-DF2, 0.50 (55%) in r²SCAN+rVV10, 0.35 (39%) in optB88-vdW and 0.16 (18%) in RPBE. On average rev-vdW-DF2 put the 7 from the gas 0.56 eV (77%) too low, the 5 splittings on the surface 0.29 eV (31%) too low and the 3 recombinations 0.28 eV (22%) too high. In rev-vdW-DF2, 29 differences between them of over 0.2 eV (0.87 on average) were 58% off, and 86% had the right sign. So rev-vdW-DF2 missed our pass mark (0.2 eV and 25%, with differences under 50% off and 85% right in sign). RPBE met it. Trends between faces are barely tested. No measured case had a halogen, a precursor or a large ligand, or was on Mo or a silicide.", "In all 26 whole reactions that were checked against tabulated enthalpies (of metal halides, carbonyls and RuO₄), all four methods put the way from the gaseous precursor to the film too far uphill, by a mean 1.6 to 1.9 eV a molecule (47% to 57% of the mean size). Their spread doesn't show this error, and how it's shared among the steps is unknown.", "A random 162 steps were searched again on PET-MAD alone, about three times as hard and from another seed. In rev-vdW-DF2 its top was over 0.1 eV lower (about 14% of a typical barrier) in 24, and that much higher in 11. Only 10 of the lower ones were converged saddles that lead to the products, and those were at most 0.5 eV lower.", "As a test of the program alone, VASP made r²SCAN+rVV10 single points on the same structures for 1099 steps of smaller fragments without spin. Its barriers differed from our DFT code's by a mean 0.004 eV (0.6% of their mean size), and by at most 0.03."], "outcome": "On the lowest proposed path DFT couldn't converge this step's saddle, so the barrier is only an estimate, which may be too high or too low. The top is no stationary point: DFT relaxed it with its reacting coordinates held where PET-MAD's path was highest, and with springs on any other bond within the adsorbate that was about to part. ", "reaction_energy_eV": {"rev-vdW-DF2": -1.69, "r²SCAN+rVV10": -1.7, "optB88-vdW": -1.54, "RPBE": -1.35, "range": "0.35 eV, 22% of their mean size (0.16 eV without RPBE)", "signs": "agree"}, "in_rev-vdW-DF2": {"apart": {"Ni(tmeda)Cl2*": "Cl to 1 Ni (×2)", "NiCl2*": "Ni to 2 Ni and 2 Si; Cl to 1 Ni; Cl to 2 Ni", "tmeda*": "N to 1 Ni (×2)"}, "at_the_top": {"bonds_to_the_slab_Å": {"Ni1–Si(s)": [2.46], "Ni1–Ni(s)": [2.75], "Cl26–Ni(s)": [2.21], "Cl27–Ni(s)": [2.2]}, "own_bonds_Å": {"Ni1–N6": 2.05, "C2–N6": 1.48, "N6–C7": 1.49, "N6–C11": 1.49, "C11–C14": 1.52, "C14–N17": 1.47, "N17–C18": 1.47, "N17–C22": 1.46, "Ni1–Cl26": 2.37, "Ni1–Cl27": 2.29}, "bader_charge_e": -0.28, "bader_charges_e": {"Ni1": 0.61, "C2": 0.28, "N6": -0.93, "C7": 0.29, "C11": 0.29, "C14": 0.33, "N17": -0.95, "C18": 0.33, "C22": 0.31, "Cl26": -0.53, "Cl27": -0.52}, "work_function_eV": {"clean": 4.96, "with_it": 4.08}, "d_band_centre_of_the_bonded_atoms_when_clean_eV": -1.34, "moment_of_the_cell_μB": 1.3, "largest_move_of_a_slab_atom_Å": 0.19, "wavenumbers_cm-1": "13 36 50 54 75 85 96 121 131 135 143 172 197 211 224 240 241 251 254 275 291 296 321 335 373 429 441 465 485 571 766 782 903 937 985 999 1013 1032 1056 1073 1077 1109 1136 1156 1194 1213 1239 1264 1282 1341 1362 1376 1381 1403 1407 1411 1413 1426 1428 1430 1439 1442 1447 1450 1469 2844 2865 2866 2886 2896 2905 2928 2933 2963 2990 2994 3013 3033 3039 3048 3072"}}, "notes": ["Ni(tmeda)Cl2* is taken as it lands from the gas, with no full bond from its Ni to the slab. A form with one may be much lower, and may be the one in which it lands on another face.", "Whatever has over nine atoms other than H is in a wider cell than the rest. Each energy is taken against its own cell's clean slab."], "doubts": ["Some of these results are doubtful; see the notes after them."], "notes_on_the_results": {"doubts": ["Each method takes the free molecule at its own lowest spin, with 0 unpaired electrons in rev-vdW-DF2, but 2 in r²SCAN+rVV10 and 2 in RPBE. On the surface they all began from rev-vdW-DF2's spin, so one that favours another may bind it too weakly, by up to several tenths of an eV."]}, "run_times": ["a search for a fragment's poses with the learned potential PET-MAD (135 atoms): 1,835 s on 16 vCPUs (AMD EPYC).", "a search for a step's saddles with the learned potential PET-MAD (135 atoms): 5,265 s on 16 vCPUs (AMD EPYC).", "rev-vdW-DF2 search for a saddle and its ends in our DFT code, with the learned potential PET-MAD choosing the steps (135 atoms): 10,184 s on 16 vCPUs (AMD EPYC).", "rev-vdW-DF2 relaxation of a slab in our DFT code (108 atoms): 70 s on 16 vCPUs (AMD EPYC).", "rev-vdW-DF2 single point on a slab in our DFT code, with a search for lower electronic states, 3 runs (108 to 135 atoms): 65 to 739 s each on 16 vCPUs (AMD EPYC, Intel Xeon).", "r²SCAN+rVV10 single point on a slab in our DFT code, with a search for lower electronic states, 2 runs (108 to 135 atoms): 272 to 1,272 s each on 16 vCPUs (AMD EPYC).", "optB88-vdW single point on a slab in our DFT code, with a search for lower electronic states, 2 runs (108 to 135 atoms): 76 to 1,262 s each on 16 vCPUs (AMD EPYC, Intel Xeon).", "RPBE single point on a slab in our DFT code, with a search for lower electronic states, 2 runs (108 to 135 atoms): 70 to 977 s each on 16 vCPUs (AMD EPYC, Intel Xeon).", "searches for saddles and their ends with a learned potential, and not DFT (135 atoms): 28 s on one shared H100.", "rev-vdW-DF2 force constants of an adsorbate by finite differences in our DFT code, 5 runs (135 atoms): 1,414 to 2,686 s each on 16 vCPUs (AMD EPYC, Intel Xeon)."]}